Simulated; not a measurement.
{"material": "monolayer HfSe₂ on Ni(100)", "family": "contacts to monolayer semiconductors", "design": {"channel": "HfSe2", "contact": "Ni", "face": "(100)"}, "system": "monolayer HfSe₂ on Ni(100)", "channel": "HfSe₂", "contact": "Ni", "contact_structure": "fcc", "contact_face": "(100)", "method": "One unstrained sheet on a slab of the contact, relaxed in r²SCAN+rVV10 by our DFT code, with 0.1 eV of Gaussian smearing, from a structure that the learned potential PET-MAD had chosen and relaxed. The free sheet's HSE06 band edges, with spin–orbit shifts from r²SCAN in VASP, are placed by the electrostatic potential at the sheet's innermost atoms. The values are the cells' weighted mean.", "check_against_measurements": {"summary": "Against published spectra of 18 monolayers on clean conductors (such as those of Bruix et al.), hole barriers were 0.20 eV off (root mean square, and 0.64 at worst), and the change from one channel to another 0.13 eV off, while three monolayer transistors' electron barriers (Xing et al. and Liu et al.) were 0.16 to 0.63 eV under the calculated ones. The change from one contact to another is much less sure: in those spectra it was 0.23 eV off, no better than predicting no change (0.20), and in devices, mostly of thicker flakes that were calculated as one sheet, it was 0.34 eV off against 0.42, a gain that rests on one laboratory's series, with only 5 of 14 large calculated changes measured at half their size or more. One more measured contact gave no result, as its relaxation didn't settle. A later comparison, with one spectrum each of MoSSe, WSSe, PtTe₂, phosphorene, arsenene and PbI₂ (such as that of Sakano et al.), was worse: their hole barriers were 0.38 eV off (0.73 for phosphorene), and a change of channel 0.41 eV, against 0.73 for predicting none. Beyond those, only the dichalcogenides of Mo and W, PtSe₂, InSe and GaSe were compared. The other properties, the metallic compounds and most of the other contacts weren't.", "properties": {"electron barrier": {"bar": "missed, with an error of 0.23 eV in a change of contact in spectra, against 0.20 for predicting no change, though it met the bar in devices and, over all the spectra, for a change of channel", "least_change_taken_as_resolved": "0.45 eV"}, "hole barrier": {"bar": "missed, with an error of 0.23 eV in a change of contact in spectra, against 0.20 for predicting no change, though it met the bar in devices and, over all the spectra, for a change of channel", "least_change_taken_as_resolved": "0.45 eV"}}, "failed": {"a barrier's change between two contacts, against spectra": "an error in a change of 0.23 eV, against a bar of 0.40 and 0.20 for predicting no change, though it beat that against devices"}}, "limits": "This is an ideal, clean and static contact to an undoped sheet, unlike a metal that is evaporated straight onto one. The free sheet's edges are moved rigidly, which leaves out the contact's screening of the gap and the mixing of their states. Barriers read from transistors can be far lower. Only pure Fe, Co and Ni have spin, and no charge density wave is looked for, though a contact's free top layer can relax into one. The sheet can shift one thin slab's work function by up to about 0.3 eV.", "caution": "Some of these results are doubtful; see the notes after them.", "definitions": "The electron barrier is the sheet's conduction edge less the Fermi level, and the hole barrier the Fermi level less its valence edge. The spacing is between the two facing planes of atoms. The work of separation parts the two without letting either relax.", "free_sheet": {"structure": "1T", "lattice_A": [3.754, 3.754], "ionisation_energy_eV": 5.908, "electron_affinity_eV": 4.772}, "values": {"electron_barrier_eV": 0.236, "hole_barrier_eV": 0.9, "work_function_of_slab_underside_eV": 5.039, "vacuum_level_change_on_adding_sheet_eV": -0.195, "rigid_work_of_separation_J_per_m2": 1.316, "spacing_between_outer_planes_A": 2.116}, "cells": [{"contact_thickness": "5 planes", "contact_strains": [0.0431, -0.0259], "area_A2": 73.25, "weight": 0.5, "values": {"electron_barrier_eV": 0.226, "hole_barrier_eV": 0.91, "work_function_of_slab_underside_eV": 5.044, "vacuum_level_change_on_adding_sheet_eV": -0.206, "rigid_work_of_separation_J_per_m2": 1.302, "spacing_between_outer_planes_A": 2.118}, "largest_force_eV_per_A": 0.015, "structure_from_learned_potential": {"cell_A": [[-7.509, 0.0, 0.0], [1.877, -9.754, 0.0], [0.0, 0.0, 25.999]], "symbols": ["Hf", "Se", "Se", "Hf", "Se", "Se", "Hf", "Se", "Se", "Hf", "Se", "Se", "Hf", "Se", "Se", "Hf", "Se", "Se", "Ni", "Ni", "Ni", "Ni", "Ni", "Ni", "Ni", "Ni", "Ni", "Ni", "Ni", "Ni", "Ni", "Ni", "Ni", "Ni", "Ni", "Ni", "Ni", "Ni", "Ni", "Ni", "Ni", "Ni", "Ni", "Ni", "Ni", "Ni", "Ni", "Ni", "Ni", "Ni", "Ni", "Ni", "Ni", "Ni", "Ni", "Ni", "Ni", "Ni", "Ni", "Ni", "Ni", "Ni", "Ni", "Ni", "Ni", "Ni", "Ni", "Ni", "Ni", "Ni", "Ni", "Ni", "Ni", "Ni", "Ni", "Ni", "Ni", "Ni"], "positions_A": [[-9.027, -7.955, 17.496], [-9.036, -5.756, 18.965], [-7.144, -6.914, 15.833], [-10.9, -4.718, 17.39], [-10.918, -2.555, 18.935], [-9.072, -3.664, 15.607], [-5.314, -7.948, 17.516], [-5.317, -5.728, 18.93], [-3.432, -6.911, 15.908], [-7.217, -4.699, 17.338], [-7.208, -2.553, 18.896], [-5.282, -3.645, 15.8], [-9.092, -1.514, 17.33], [-9.06, 0.628, 18.978], [-7.17, -0.347, 15.908], [-5.29, -1.478, 17.409], [-5.288, 0.675, 18.999], [-3.476, -0.311, 15.81], [-5.494, -7.308, 13.837], [-5.322, -4.872, 13.774], [-5.166, -2.434, 13.783], [-4.981, -0.026, 13.794], [-2.974, -7.337, 13.738], [-2.832, -4.896, 13.84], [-2.64, -2.436, 13.778], [-2.466, -0.013, 13.746], [-0.506, -7.33, 13.75], [-0.31, -4.877, 13.856], [-0.16, -2.415, 13.759], [0.009, 0.01, 13.715], [0.706, -8.529, 12.072], [0.854, -6.08, 12.105], [-6.504, -3.658, 12.077], [-6.313, -1.232, 12.073], [-4.302, -8.531, 12.09], [-4.165, -6.085, 12.093], [-3.977, -3.666, 12.082], [-3.83, -1.241, 12.083], [-1.8, -8.534, 12.071], [-1.651, -6.086, 12.081], [-1.482, -3.672, 12.085], [-1.326, -1.22, 12.05], [-2.503, 0.0, 10.367], [-0.469, -7.316, 10.367], [-0.313, -4.877, 10.367], [-0.156, -2.439, 10.367], [0.0, 0.0, 10.367], [-5.475, -7.316, 10.367], [-5.319, -4.877, 10.367], [-5.162, -2.439, 10.367], [-5.006, 0.0, 10.367], [-2.972, -7.316, 10.367], [-2.816, -4.877, 10.367], [-2.659, -2.439, 10.367], [-3.833, -1.219, 8.652], [-1.799, -8.535, 8.652], [-1.643, -6.096, 8.652], [-1.486, -3.658, 8.652], [-1.33, -1.219, 8.652], [0.704, -8.535, 8.652], [0.86, -6.096, 8.652], [-6.492, -3.658, 8.652], [-6.336, -1.219, 8.652], [-4.302, -8.535, 8.652], [-4.146, -6.096, 8.652], [-3.989, -3.658, 8.652], [-5.162, -2.439, 7.0], [-5.006, 0.0, 7.0], [-2.972, -7.316, 7.0], [-2.816, -4.877, 7.0], [-2.659, -2.439, 7.0], [-2.503, 0.0, 7.0], [-0.469, -7.316, 7.0], [-0.313, -4.877, 7.0], [-0.156, -2.439, 7.0], [0.0, 0.0, 7.0], [-5.475, -7.316, 7.0], [-5.319, -4.877, 7.0]]}, "structure_after_dft": {"cell_A": [[-7.509, 0.0, 0.0], [1.877, -9.754, 0.0], [0.0, 0.0, 25.999]], "symbols": ["Hf", "Se", "Se", "Hf", "Se", "Se", "Hf", "Se", "Se", "Hf", "Se", "Se", "Hf", "Se", "Se", "Hf", "Se", "Se", "Ni", "Ni", "Ni", "Ni", "Ni", "Ni", "Ni", "Ni", "Ni", "Ni", "Ni", "Ni", "Ni", "Ni", "Ni", "Ni", "Ni", "Ni", "Ni", "Ni", "Ni", "Ni", "Ni", "Ni", "Ni", "Ni", "Ni", "Ni", "Ni", "Ni", "Ni", "Ni", "Ni", "Ni", "Ni", "Ni", "Ni", "Ni", "Ni", "Ni", "Ni", "Ni", "Ni", "Ni", "Ni", "Ni", "Ni", "Ni", "Ni", "Ni", "Ni", "Ni", "Ni", "Ni", "Ni", "Ni", "Ni", "Ni", "Ni", "Ni"], "positions_A": [[-9.041, -7.968, 17.609], [-9.039, -5.757, 19.049], [-7.162, -6.94, 15.932], [-10.912, -4.738, 17.475], [-10.928, -2.567, 19.01], [-9.078, -3.674, 15.714], [-5.31, -7.961, 17.611], [-5.318, -5.745, 19.027], [-3.421, -6.944, 15.984], [-7.2, -4.719, 17.424], [-7.197, -2.569, 18.987], [-5.28, -3.656, 15.864], [-9.073, -1.504, 17.45], [-9.058, 0.625, 19.086], [-7.178, -0.339, 15.97], [-5.299, -1.484, 17.489], [-5.299, 0.648, 19.092], [-3.452, -0.319, 15.905], [-5.483, -7.318, 13.797], [-5.329, -4.874, 13.763], [-5.161, -2.437, 13.785], [-4.999, -0.007, 13.786], [-2.977, -7.318, 13.765], [-2.838, -4.89, 13.814], [-2.636, -2.43, 13.762], [-2.472, -0.004, 13.764], [-0.503, -7.321, 13.776], [-0.314, -4.872, 13.833], [-0.151, -2.415, 13.731], [0.008, -0.001, 13.746], [0.701, -8.54, 12.082], [0.852, -6.075, 12.104], [-6.499, -3.658, 12.07], [-6.321, -1.237, 12.077], [-4.295, -8.534, 12.088], [-4.159, -6.078, 12.094], [-3.978, -3.659, 12.078], [-3.831, -1.24, 12.088], [-1.801, -8.523, 12.081], [-1.647, -6.09, 12.083], [-1.48, -3.669, 12.083], [-1.331, -1.217, 12.053], [-2.503, 0.0, 10.354], [-0.469, -7.316, 10.354], [-0.313, -4.877, 10.354], [-0.156, -2.439, 10.354], [0.0, 0.0, 10.354], [-5.475, -7.316, 10.354], [-5.319, -4.877, 10.354], [-5.162, -2.439, 10.354], [-5.006, 0.0, 10.354], [-2.972, -7.316, 10.354], [-2.816, -4.877, 10.354], [-2.659, -2.439, 10.354], [-3.833, -1.219, 8.608], [-1.799, -8.535, 8.608], [-1.643, -6.096, 8.608], [-1.486, -3.658, 8.608], [-1.33, -1.219, 8.608], [0.704, -8.535, 8.608], [0.86, -6.096, 8.608], [-6.492, -3.658, 8.608], [-6.336, -1.219, 8.608], [-4.302, -8.535, 8.608], [-4.146, -6.096, 8.608], [-3.989, -3.658, 8.608], [-5.162, -2.439, 6.95], [-5.006, 0.0, 6.95], [-2.972, -7.316, 6.95], [-2.816, -4.877, 6.95], [-2.659, -2.439, 6.95], [-2.503, 0.0, 6.95], [-0.469, -7.316, 6.95], [-0.313, -4.877, 6.95], [-0.156, -2.439, 6.95], [0.0, 0.0, 6.95], [-5.475, -7.316, 6.95], [-5.319, -4.877, 6.95]]}}, {"contact_thickness": "6 planes", "contact_strains": [0.0431, -0.0259], "area_A2": 73.25, "weight": 0.5, "values": {"electron_barrier_eV": 0.246, "hole_barrier_eV": 0.89, "work_function_of_slab_underside_eV": 5.034, "vacuum_level_change_on_adding_sheet_eV": -0.184, "rigid_work_of_separation_J_per_m2": 1.33, "spacing_between_outer_planes_A": 2.114}, "largest_force_eV_per_A": 0.014, "structure_from_learned_potential": {"cell_A": [[-7.509, 0.0, 0.0], [1.877, -9.754, 0.0], [0.0, 0.0, 27.713]], "symbols": ["Hf", "Se", "Se", "Hf", "Se", "Se", "Hf", "Se", "Se", "Hf", "Se", "Se", "Hf", "Se", "Se", "Hf", "Se", "Se", "Ni", "Ni", "Ni", "Ni", "Ni", "Ni", "Ni", "Ni", "Ni", "Ni", "Ni", "Ni", "Ni", "Ni", "Ni", "Ni", "Ni", "Ni", "Ni", "Ni", "Ni", "Ni", "Ni", "Ni", "Ni", "Ni", "Ni", "Ni", "Ni", "Ni", "Ni", "Ni", "Ni", "Ni", "Ni", "Ni", "Ni", "Ni", "Ni", "Ni", "Ni", "Ni", "Ni", "Ni", "Ni", "Ni", "Ni", "Ni", "Ni", "Ni", "Ni", "Ni", "Ni", "Ni", "Ni", "Ni", "Ni", "Ni", "Ni", "Ni", "Ni", "Ni", "Ni", "Ni", "Ni", "Ni", "Ni", "Ni", "Ni", "Ni", "Ni", "Ni"], "positions_A": [[-9.026, -7.949, 19.21], [-9.036, -5.749, 20.679], [-7.144, -6.908, 17.546], [-10.9, -4.71, 19.103], [-10.918, -2.549, 20.65], [-9.071, -3.656, 17.322], [-5.313, -7.94, 19.229], [-5.317, -5.721, 20.643], [-3.43, -6.904, 17.621], [-7.217, -4.692, 19.052], [-7.207, -2.547, 20.611], [-5.282, -3.638, 17.514], [-9.092, -1.506, 19.048], [-9.059, 0.637, 20.695], [-7.169, -0.34, 17.623], [-5.288, -1.47, 19.124], [-5.288, 0.683, 20.713], [-3.474, -0.305, 17.526], [-5.494, -7.307, 15.549], [-5.322, -4.87, 15.489], [-5.165, -2.433, 15.495], [-4.981, -0.025, 15.508], [-2.974, -7.336, 15.45], [-2.831, -4.894, 15.555], [-2.64, -2.436, 15.489], [-2.466, -0.012, 15.459], [-0.506, -7.329, 15.464], [-0.31, -4.876, 15.57], [-0.159, -2.415, 15.47], [0.009, 0.01, 15.428], [0.706, -8.529, 13.786], [0.854, -6.08, 13.819], [-6.503, -3.658, 13.791], [-6.313, -1.231, 13.787], [-4.301, -8.53, 13.804], [-4.165, -6.084, 13.807], [-3.976, -3.666, 13.796], [-3.829, -1.24, 13.797], [-1.8, -8.534, 13.785], [-1.651, -6.085, 13.795], [-1.482, -3.673, 13.799], [-1.326, -1.22, 13.764], [-2.503, 0.0, 12.081], [-0.469, -7.316, 12.081], [-0.313, -4.877, 12.081], [-0.156, -2.439, 12.081], [0.0, 0.0, 12.081], [-5.475, -7.316, 12.081], [-5.319, -4.877, 12.081], [-5.162, -2.439, 12.081], [-5.006, 0.0, 12.081], [-2.972, -7.316, 12.081], [-2.816, -4.877, 12.081], [-2.659, -2.439, 12.081], [-3.833, -1.219, 10.365], [-1.799, -8.535, 10.365], [-1.643, -6.096, 10.365], [-1.486, -3.658, 10.365], [-1.33, -1.219, 10.365], [0.704, -8.535, 10.365], [0.86, -6.096, 10.365], [-6.492, -3.658, 10.365], [-6.336, -1.219, 10.365], [-4.302, -8.535, 10.365], [-4.146, -6.096, 10.365], [-3.989, -3.658, 10.365], [-5.162, -2.439, 8.653], [-5.006, 0.0, 8.653], [-2.972, -7.316, 8.653], [-2.816, -4.877, 8.653], [-2.659, -2.439, 8.653], [-2.503, 0.0, 8.653], [-0.469, -7.316, 8.653], [-0.313, -4.877, 8.653], [-0.156, -2.439, 8.653], [0.0, 0.0, 8.653], [-5.475, -7.316, 8.653], [-5.319, -4.877, 8.653], [-6.492, -3.658, 7.0], [-6.336, -1.219, 7.0], [-4.302, -8.535, 7.0], [-4.146, -6.096, 7.0], [-3.989, -3.658, 7.0], [-3.833, -1.219, 7.0], [-1.799, -8.535, 7.0], [-1.643, -6.096, 7.0], [-1.486, -3.658, 7.0], [-1.33, -1.219, 7.0], [0.704, -8.535, 7.0], [0.86, -6.096, 7.0]]}, "structure_after_dft": {"cell_A": [[-7.509, 0.0, 0.0], [1.877, -9.754, 0.0], [0.0, 0.0, 27.713]], "symbols": ["Hf", "Se", "Se", "Hf", "Se", "Se", "Hf", "Se", "Se", "Hf", "Se", "Se", "Hf", "Se", "Se", "Hf", "Se", "Se", "Ni", "Ni", "Ni", "Ni", "Ni", "Ni", "Ni", "Ni", "Ni", "Ni", "Ni", "Ni", "Ni", "Ni", "Ni", "Ni", "Ni", "Ni", "Ni", "Ni", "Ni", "Ni", "Ni", "Ni", "Ni", "Ni", "Ni", "Ni", "Ni", "Ni", "Ni", "Ni", "Ni", "Ni", "Ni", "Ni", "Ni", "Ni", "Ni", "Ni", "Ni", "Ni", "Ni", "Ni", "Ni", "Ni", "Ni", "Ni", "Ni", "Ni", "Ni", "Ni", "Ni", "Ni", "Ni", "Ni", "Ni", "Ni", "Ni", "Ni", "Ni", "Ni", "Ni", "Ni", "Ni", "Ni", "Ni", "Ni", "Ni", "Ni", "Ni", "Ni"], "positions_A": [[-9.04, -7.964, 19.327], [-9.036, -5.748, 20.76], [-7.163, -6.937, 17.646], [-10.911, -4.733, 19.186], [-10.925, -2.561, 20.722], [-9.077, -3.668, 17.421], [-5.308, -7.956, 19.325], [-5.316, -5.736, 20.737], [-3.418, -6.941, 17.699], [-7.198, -4.714, 19.134], [-7.194, -2.563, 20.698], [-5.278, -3.651, 17.574], [-9.072, -1.5, 19.162], [-9.054, 0.63, 20.8], [-7.178, -0.332, 17.685], [-5.297, -1.481, 19.2], [-5.298, 0.653, 20.806], [-3.451, -0.31, 17.62], [-5.483, -7.317, 15.511], [-5.328, -4.874, 15.478], [-5.161, -2.437, 15.501], [-5.0, -0.008, 15.501], [-2.978, -7.317, 15.482], [-2.836, -4.89, 15.531], [-2.637, -2.429, 15.479], [-2.473, -0.004, 15.48], [-0.501, -7.321, 15.492], [-0.313, -4.871, 15.552], [-0.151, -2.415, 15.45], [0.008, -0.0, 15.463], [0.701, -8.539, 13.799], [0.851, -6.075, 13.82], [-6.499, -3.658, 13.787], [-6.324, -1.237, 13.795], [-4.295, -8.534, 13.805], [-4.156, -6.078, 13.81], [-3.978, -3.659, 13.794], [-3.832, -1.24, 13.805], [-1.8, -8.523, 13.798], [-1.646, -6.09, 13.801], [-1.48, -3.67, 13.8], [-1.331, -1.216, 13.77], [-2.503, 0.0, 12.074], [-0.469, -7.316, 12.074], [-0.313, -4.877, 12.074], [-0.156, -2.439, 12.074], [0.0, 0.0, 12.074], [-5.475, -7.316, 12.074], [-5.319, -4.877, 12.074], [-5.162, -2.439, 12.074], [-5.006, 0.0, 12.074], [-2.972, -7.316, 12.074], [-2.816, -4.877, 12.074], [-2.659, -2.439, 12.074], [-3.833, -1.219, 10.35], [-1.799, -8.535, 10.35], [-1.643, -6.096, 10.35], [-1.486, -3.658, 10.35], [-1.33, -1.219, 10.35], [0.704, -8.535, 10.35], [0.86, -6.096, 10.35], [-6.492, -3.658, 10.35], [-6.336, -1.219, 10.35], [-4.302, -8.535, 10.35], [-4.146, -6.096, 10.35], [-3.989, -3.658, 10.35], [-5.162, -2.439, 8.608], [-5.006, 0.0, 8.608], [-2.972, -7.316, 8.608], [-2.816, -4.877, 8.608], [-2.659, -2.439, 8.608], [-2.503, 0.0, 8.608], [-0.469, -7.316, 8.608], [-0.313, -4.877, 8.608], [-0.156, -2.439, 8.608], [0.0, 0.0, 8.608], [-5.475, -7.316, 8.608], [-5.319, -4.877, 8.608], [-6.492, -3.658, 6.952], [-6.336, -1.219, 6.952], [-4.302, -8.535, 6.952], [-4.146, -6.096, 6.952], [-3.989, -3.658, 6.952], [-3.833, -1.219, 6.952], [-1.799, -8.535, 6.952], [-1.643, -6.096, 6.952], [-1.486, -3.658, 6.952], [-1.33, -1.219, 6.952], [0.704, -8.535, 6.952], [0.86, -6.096, 6.952]]}}], "notes_on_the_results": {"notes": ["in the slab's own method the sheet's conduction edge lies at +0.07 eV from the Fermi level, so with 0.1 eV of smearing electrons enter that band and hold the Fermi level there; the electron barrier uses HSE06's edge with its spin–orbit shift, which lies at +0.17 eV from that one", "the sheet is chemically bound, by over 1 J/m², so mixed states may lie in its gap, and the barriers only say where the free sheet's edges would lie"]}, "run_times": ["starting structure from the learned potential PET-MAD, 2 runs (78 to 90 atoms): 59 to 69 s each on 16 vCPUs (AMD EPYC).", "r²SCAN+rVV10 relaxation in our DFT code, 2 runs (78 to 90 atoms): 1,092 to 1,466 s each on 60 vCPUs (AMD EPYC, Intel Xeon).", "r²SCAN+rVV10 single point in our DFT code, 2 runs (78 to 90 atoms): 2,054 to 2,606 s each on 60 vCPUs (AMD EPYC, Intel Xeon).", "r²SCAN+rVV10 single points on the whole and its two parts in our DFT code, 2 runs (78 to 90 atoms): 982 to 1,127 s each on 60 vCPUs (AMD EPYC)."]}